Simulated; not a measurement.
{"formula": "AgCd2GaSe2S2", "space_group": "Cm", "property": "surface energy and band edges", "of": {"face": "(2 0 -1)", "terminations": ["half a plane of Se, with Cd at 1.70 Å beneath it as cut", "half a plane of Se, with S at 0.50 Å and Ga at 1.24 Å beneath it as cut"]}, "method": {"name": "r²SCAN+rVV10 on a slab", "program": "dft"}, "notes": ["The cut leaves half of one plane on each side, and a face that ends in a whole plane can have very different values.", "The cut breaks 4.7 Cd–Se (2.64 to 2.71 Å), 3.2 Ag–S (2.59 Å) and 1.6 Ga–Se (2.42 Å) bonds per nm², for the two new faces together.", "The slab's two sides differ, so its energy and stress are their means, and any pair of numbers is in the order of the terminations.", "The slab is bare and stoichiometric. A learned potential (PET-OMat) chose its cut.", "The remaining notes are on the crystal's structure and ground state.", "r²SCAN+rVV10 puts Cu's and Ag's filled d levels too high, so such a compound's gap is typically 0.6 to 1.1 eV too narrow, and can close."], "caution": "Some of these results are doubtful; see the notes after them.", "structure": {"cell": {"a": 14.988, "b": 4.046, "c": 7.223, "beta": 115.86}, "sites": [["Ag", "2a", 0, 0, 0], ["Cd", "2a", 0.2117, 0, 0.882], ["Cd", "2a", 0.7344, 0, 0.4397], ["Ga", "2a", 0.4801, 0, 0.4591], ["Se", "2a", 0.3009, 0, 0.2993], ["Se", "2a", 0.8032, 0, 0.8294], ["S", "2a", 0.024, 0, 0.6654], ["S", "2a", 0.5487, 0, 0.2384]], "relaxed_in": "r²SCAN+rVV10", "starting_structure": "a calculated one from the Alexandria database", "slab": {"atoms": 64, "thickness_A": 24.9, "surface_cell": {"a": 8.07, "b": 8.09, "gamma": 104.5}}}, "values": {"mean_surface_energy_J_per_m2": null, "ionisation_energy_eV": null, "electron_affinity_eV": null}, "ground_state": {"method": "r²SCAN+rVV10", "program": "dft", "energy_above_hull_meV_per_atom": 84, "magnetic_order": "none"}, "notes_on_the_results": {"notes": ["Those differ slightly, which adds to the error of any difference between the runs, and can by itself fail a check.", "As cut, the slab seems to have an electric field inside, from a polar cut or from charge that passes between its sides, and it wasn't relaxed. Another termination of this face needn't have one. Such a field tilts a slab's levels, and makes its energy depend on its thickness. So its figures are unreliable, and none is given as a value.", "The remaining notes are on the crystal's structure and ground state.", "Learned potentials relaxed some other structures of this formula and put them higher, and DFT didn't calculate them, so one may still be lower."], "on_the_method": {"known_error": "None applies, since it gives no value."}}, "run_times": {"this_property": ["The learned potential PET-OMat, first guess at the structure, which DFT may not use (8 atoms): 10 s on 4 vCPUs (AMD EPYC).", "The learned potential PET-OMat, screening and relaxations of candidate slabs, 5 runs (at most 128 atoms): from 51 s (1 face) to 3.6 min (14 faces) on 16 vCPUs (AMD EPYC), summing to 7.8 min.", "r²SCAN+rVV10 relaxation in a fixed cell, 2 runs (48 atoms, cell with vacuum): 1.8 min (9 k-points, 7 steps) and 3.4 min (8 k-points, 10 steps) on 16 vCPUs (AMD EPYC).", "r²SCAN+rVV10 single point (48 atoms, 12 k-points, cell with vacuum): 77 s on 16 vCPUs (Intel Xeon).", "r²SCAN+rVV10 single point, 4 runs (8 atoms): from 22 s (168 k-points) to 41 s (153 k-points) on 4 vCPUs, summing to 2.0 min.", "r²SCAN+rVV10 single point (48 atoms, 9 k-points, cell with vacuum): 5 s on one H100 GPU.", "r²SCAN+rVV10 relaxation in a fixed cell, 2 runs (72 atoms, cell with vacuum, 7 steps): 3.7 min (8 k-points) and 4.3 min (9 k-points) on 16 vCPUs (Intel Xeon).", "r²SCAN+rVV10 single point, 23 runs: from 20 s (48 atoms, 4 k-points, cell with vacuum) to 11 min (48 atoms, 49 k-points, cell with vacuum) on 16 vCPUs, summing to 63 min.", "r²SCAN+rVV10 single point with band energies, 2 runs (72 atoms, cell with vacuum): 1.8 min (9 k-points, bands at 14 k-points) and 3.6 min (12 k-points, bands at 17 k-points) on 16 vCPUs.", "r²SCAN+rVV10 single point with band energies, 2 runs (8 atoms, bands at 1 k-point): 12 s (108 k-points) and 28 s (80 k-points) on 4 vCPUs (Intel Xeon).", "HSE06 single point, 3 runs: from 25 s (8 atoms, 80 k-points) to 10 min (48 atoms, 6 k-points, cell with vacuum) on 16 vCPUs (Intel Xeon), summing to 16 min.", "HSE06 single point (8 atoms, 80 k-points): 1.7 min on 16 vCPUs (AMD EPYC).", "Together these used 29 vCPU-hours and 5 s of an H100.", "These runs were for 7 cuts of its faces together."]}}